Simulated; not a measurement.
{"film": "CoAl", "face": "CoAl(110)", "precursor": "Co(EtCp)2", "co_reactants": ["Al(N(CH3)2)3", "H2"], "abbreviations": {"EtCpH": "1-ethylcyclopentadiene, C7H10", "EtCp": "ethylcyclopentadienyl, C7H9"}, "about": "A calculated cycle of thermal atomic layer deposition (ALD), in growth on one face of the film itself, so it says nothing of nucleation on another material. Its values are calculated, and use a measurement only where they say so. The precursor and the process may never have been tried, and volatility wasn't calculated. * marks an adsorbed species, (g) a gas and (s) a solid. Formulas show which atoms are joined, and no multiple bonds.", "caveat": "In rev-vdW-DF2's tests of this slab with Cl, CO and an adatom, a finer k-mesh than the energies' moved an energy of adsorption by up to 0.02 eV (0.8%), a wider cell (where the site was the same) by 0.006 eV (0.3%), and more held layers by 0.04 eV (1.9%), where the percentages are of those energies' mean size. The clean slab has no moment in rev-vdW-DF2, but r²SCAN+rVV10 has a magnetic state that is 41 meV an atom lower, which isn't used.", "series": ["Thermal ALD on CoAl(110) with Al(N(CH3)2)3 and then H2, in which the metal's precursor changes", "Thermal ALD on CoAl(110) from Co(EtCp)2, in which the co-reactant changes", "Thermal ALD from Co(EtCp)2 and Al(N(CH3)2)3 and then H2, in which the film or its face changes"], "conditions": "Co(EtCp)2 at 10 Pa for 2 s, then Al(N(CH3)2)3 at 100 Pa for 10 s, then H2 at 100 Pa for 10 s, each followed by 5 s in vacuum. Single Al(N(CH3)2)3 units are in equilibrium with larger molecules, which are taken to land as such units with no barrier.", "method": {"slab": "The slab was cut from the crystal at rev-vdW-DF2's lattice (a = 2.839 Å), and is 6.2 Å thick, with its lowest 50% of atoms held and Al and Co outermost. It's the face that NiAl and RhAl have lowest in rev-vdW-DF2, and its surface energy is 5% above that of CoAl's own lowest, (210), at the middle of the film's range of chemical potentials.", "dft": "Plane-wave PAW DFT in our DFT code. Each adsorbed fragment and each step was calculated alone on a slab about 11 to 14 Å wide. Learned potentials proposed poses and paths, and rev-vdW-DF2 gave the structures and the adsorbates' harmonic vibrations. r²SCAN+rVV10, optB88-vdW and RPBE are single points on those. optB88-vdW is close kin to rev-vdW-DF2, so their agreement shows little. RPBE has no dispersion, and can leave a molecule unbound on those structures, which acts as a false barrier to its landing, so its kinetics means little for bulky precursors. r²SCAN+rVV10 would make this slab a magnet, so for states with a moment it ran without spin, and rev-vdW-DF2's change with spin was added. ", "network": "The steps were listed by rule: the loss of each ligand, the scissions of small fragments, chosen transfers of H and of ligands, and the ways to volatile products. A step outside that list may be faster. A metal complex or silane that any of our cycles doses is taken only in the pose in which it lands, even where a step makes it on the face. Some have a form that is lower by 0.2 to about 2 eV, so such a step can be far too slow. A larger ligand breaks down only by the one or two routes that a rough search with the learned potential PET-MAD found easiest, and takes H in one order. That choice matters: for one Ru precursor, adding other cycles' carbon fragments cut the growth 7 to 600 times, and the precursor's own deposition thousands of times. The co-reactant by itself runs on all this cycle's steps, which depend on the precursor's ligands, so its own deposit, and whether growth counts as self-limited, can differ greatly between cycles on one face.", "rates": "Harmonic transition-state theory, on the adsorbates' own modes less a saddle's lowest, with those under 50 cm⁻¹ raised to that, and ideal gases with their full entropy. There's no tunnelling, and equivalent paths count once. Diffusion and a molecule's landing in its adsorbed state are assumed to have no barrier. An atom joins or leaves a solid, with no barrier, as a bare adatom. On a flat face a lone one usually lies well above the solid, so the last ligand may leave more easily at a real step or island. A metal atom can also do so with one of the face's O, as at a kink, and in a further run with one halogen. Either can give etching, which may or may not be real. Where DFT's layers of a compound film's own elements, or of Al or Zn, gather into islands, atoms also pass straight between those and the solids, which can speed etching as well as growth, though a step's values are a lone adatom's. Other atoms first have to leave theirs.", "simulation": "Our own mean-field rate equations, with 15 sites a nm² and nothing fitted to measurements, ran from the clean face for up to 100 cycles. Residues can go on building up for thousands, so even a growth that isn't marked as still changing may later fall, or stop. By-products never return, one with a metal, Si or B but no C or H leaves no faster than its vapour pressure in that functional allows (where it isn't also a reactant, and the calculated solids and 100 Pa of O2 can make it up; RPBE's is often many powers of ten above the others', and can give false etching), and the face keeps its structure. In a cycle, residues stay on top and block the face, and a solid that their chemical potentials favour is only noted. The precursor was also run by itself, on the steps that all its cycles on this face share, and once more with its metal's carbides, nitrides, oxides and phosphides free to grow and one atomic layer of the film within reach. Any carbon of its own can also become graphite, with no barrier, in a third such run, and in no other. In those three its own O, and its N except on a nitride, are crowded as its other fragments are. No other solid has a surface of its own, so the model can miss the growth of an oxide that ends a real window. The cycles ended sooner only where they repeated exactly, or were very slow to integrate. Any others are marked as still changing if their deposit varied by over 5% plus 0.005 atoms a nm² in the last 30, unless they swing. A swing's mean can depend on the time steps. The metal and each calculated compound of the film's two elements can grow, with no barrier to nucleation or to mixing, though a bare metal atom reaches a compound only through its pure solid, and one atomic layer of the earlier film can react in each cycle, or in the whole of a reactant's run by itself. Many windows rest on that depth. Bare foreign adatoms that are under 1e-20 a site name no solid, unless the face also holds islands of them, or bare carbon chains.", "crowding": "A fragment's binding weakens as in DFT's layers of it, or of one with the same two or more atoms other than H, and steeply beyond the densest, which a small cell can make too sharp for a large ligand. Any other, and NH3, is raised by the layer's spreading pressure times its van der Waals footprint, and if it's volatile by at most its binding. Any attraction in DFT's layers is left out, unless single atoms gather into islands. A gas with a calculated vapour pressure counts as volatile above 1e-4 Pa, a sharp switch that can itself start or stop the growth. Only this cycle's own layers lend their curves, so another cycle on this face may crowd the same fragment differently. A molecule that may lie on top of the layer takes almost no room, so one that evaporates slowly can pile up past a layer. A metal complex's saddle is raised as its reactants are, and any other by the mean of its two sides. There are no hydrogen bonds between unlike species, so NH3 and H2O are hindered too much. In 5678 of our rev-vdW-DF2 calculations of a fragment or a saddle in a layer of another, made after this rule was chosen, the mean rise was 0.52 eV, and 0.80 eV by this rule, whose mean error was 0.50 eV (77% of the rises' mean size). 40% of those layers were of O, CO, Cl or F, and 75% on pure metals. A full layer can jam, since a step's products need their whole size in it, which can give a false lack of growth. Growth can be very sensitive to those sizes: making one residue 7% smaller cut one cycle's a hundredfold, and giving fragments that differ only in H their own sizes, in place of one, moved some onsets by over 200 K, in several functionals alike. The model also assumes that H crowds only H, that bare metal atoms crowd only each other, that a co-reactant's own O, N, halogen, Si, B, Al or Zn species crowd only each other (but for O beside a halide or oxide precursor), and that all the rest crowd each other. In DFT's layers those groups do crowd each other. The assumption stands in for a real layer's defects and for reactions on top of it, so the groups' amounts can add up to more than a real face holds. One further run has a single group. Where a layer was calculated in two cells, and its lone fragment binds more strongly in the wider one than in the narrower, that gain is left out, as is any smaller repulsion."}, "checks_against_measurements": ["This model missed our pass mark against published processes (70% of each outcome right, and temperatures within 50 K, better than guessing their median and 75% in order). So did an earlier version, whose cases guided its changes. It ran at its own doses, on flat faces, and is fitted to no case, but wasn't built blind to any. Growth counted, self-limited or not, at any temperature that the paper tried, unless one foreign solid stayed favoured. The figures are rev-vdW-DF2's. Its new cases are too few for a pass. Of 6 processes that grew the metal, it grew it in 3, but all of those are just old cases with one more dose. In 6 that grew an oxide or a nitride, it grew no metal, but nothing else either. For 7 precursors, its temperatures of decomposition were a mean 219 K from the published ones (42% of the absolute temperature; +162 K with its sign), or 120 K (23%; +40 K) if their carbon can become graphite, against 85 K for guessing their median. Many of the published ones are only upper bounds, and one is disputed. On the old cases, which are no test of the changes, it grew the metal in 19 of the 24 that did (RPBE in 4, and rev-vdW-DF2 in 2 if every adsorbate crowds every other), and wrongly in 3 of the 11 that didn't. It was off by 78 K (16%; +58 K) in 18 lowest reported temperatures of growth, against 47 K for guessing, and by 267 K (50%; +255 K) in 8 of decomposition, or 126 K (24%; +37 K) with graphite, against 86 K. Temperatures outside 50 to 650 °C count as those ends, and without graphite 9 of the 15 precursors didn't decompose below 650 °C. Most of the processes that grew the metal burn the ligands of Ru, Rh or Ir, and none confirms the model's growth from a chloride, or of a silicide or an aluminide.", "Against the tabulated enthalpies of 26 whole reactions of 12 precursors (halides, carbonyls and RuO₄), for each molecule of precursor, the mean absolute error was 1.57 eV (47% of the mean size) in rev-vdW-DF2, 1.59 (47%) in r²SCAN+rVV10, 1.94 (57%) in optB88-vdW and 1.76 (52%) in RPBE. Every one was too far uphill in every method, so the methods' spread doesn't show this error. VASP repeated three of them in all but RPBE, and was a further 0.05 to 0.36 eV uphill (2% to 13% of the error). In rev-vdW-DF2, 93 differences between them of over 0.3 eV (5.1 on average) were 15% off, and 95% had the right sign. So rev-vdW-DF2 missed our pass mark (0.5 eV and 15%). For 3 that burn two precursors' ligands, the mean absolute error was 5.53 eV (8.9% of the mean size) in rev-vdW-DF2, 4.46 (7.1%) in r²SCAN+rVV10, 5.67 (9.1%) in optB88-vdW and 4.88 (7.8%) in RPBE. So rev-vdW-DF2 missed our pass mark (the same).", "Against 15 barriers of small molecules on Ru, Rh, Ir and NiAl, derived from measurements (three are those of functionals that match molecular beams, one of them RPBE), the mean absolute error was 0.41 eV (46% of the mean size) in rev-vdW-DF2, 0.50 (55%) in r²SCAN+rVV10, 0.35 (39%) in optB88-vdW and 0.16 (18%) in RPBE. On average rev-vdW-DF2 put the 7 from the gas 0.56 eV (77%) too low, the 5 splittings on the surface 0.29 eV (31%) too low and the 3 recombinations 0.28 eV (22%) too high. In rev-vdW-DF2, 29 differences between them of over 0.2 eV (0.87 on average) were 58% off, and 86% had the right sign. So rev-vdW-DF2 missed our pass mark (0.2 eV and 25%, with differences under 50% off and 85% right in sign). RPBE met it. Trends between faces are barely tested. No measured case had a halogen, a precursor or a large ligand, or was on Mo or a silicide.", "Against 9 binding energies of H, O and small molecules on Ru, Rh and Ir, derived from measurements, the mean absolute error was 0.33 eV (29% of the mean size) in rev-vdW-DF2, 0.49 (43%) in r²SCAN+rVV10, 0.33 (29%) in optB88-vdW and 0.29 (25%) in RPBE. In rev-vdW-DF2, all of them were too strong. RPBE's error is mostly that of NH₃ and two alkanes, which it binds too weakly or not at all. In rev-vdW-DF2, 7 differences between them of over 0.2 eV (0.61 on average) were 25% off, and 100% had the right sign. So rev-vdW-DF2 missed our pass mark (0.2 eV and 25%, with differences under 50% off and 85% right in sign). Trends between faces are barely tested. No measured case had a halogen, a precursor or a large ligand, or was on Mo or a compound."], "this_network": {"fragments": 77, "steps": {"with a saddle": 109, "with no saddle on their lowest proposed path": 3, "with an estimated top": 1}, "layers": 15}, "how_steps_are_given": "Each functional's list is the reaction energy and the barrier (electronic, in eV), and log10 of the rate constant per second at 200, 300 and 400 °C. All are for the bare face, and count from reactants that lie apart, so crowding changes them. A rate is the constant times each reactant's coverage, and a landing's is for one site at its dose's pressure. The bonds and the prefactor are rev-vdW-DF2's, and the prefactor goes with the electronic barrier at 300 °C. The lists of fastest steps rank only scissions, chosen transfers and desorption, and not additions or most other reverse steps, which may be faster.", "cycle": {"simulation": "rev-vdW-DF2's at 425 °C", "outcome": "self-limited growth, off the film's composition, with solid Al4C3 favoured", "its last cycle's balance for each Co atom, to two figures, without traces but with side reactions, which an endless supply of gas can make huge": "Co(EtCp)2(g) + 1.6 [Al(N(CH3)2)3]2(g) + 5.3 Al(N(CH3)2)3(g) → 0.02 Co2Al5(s) + 0.48 Co2Al9(s) + 4.1 Al(s) + 0.067 HN(CH3)2(g) + 9 CH3NCH2(g) + 9.1 C2H4(g) + 16 HCN(g) + 12 H2(g) + 12 CH4(g)", "route": "One closed route along that cycle's net flows, for one unit of Co2Al9. Others run beside it, so its net reaction needn't be the balance.", "net": {"reaction": "2 Co(EtCp)2(g) + 9/2 [Al(N(CH3)2)3]2(g) + 49/2 H2(g) → Co2Al9(s) + 27 CH3NCH2(g) + 28 CH4(g)", "electronic energy, and free energy at 200, 300 and 400 °C with each gas at 1 bar, in eV": {"rev-vdW-DF2": [14.9, -6.16, -10.64, -15.01], "r²SCAN+rVV10": [16.52, -4.54, -9.02, -13.39], "optB88-vdW": [16.97, -4.09, -8.57, -12.93], "RPBE": [-1.2, -22.26, -26.74, -31.1]}, "agreement": "The functionals agree on the sign at 300 °C, where they differ by up to 18.17 eV, or 132% of its mean size.", "by_other_methods": {"about": "Enthalpy at 298 K, partly from measurement. The gases and the solid's free atoms are in each method, in Gaussians, with rev-vdW-DF2's vibrations. The atoms condense by their elements' measured enthalpies of sublimation (CRC Handbook, 2000), and a compound forms from its elements in rev-vdW-DF2. It has no spin–orbit coupling, whose lowering of a heavy atom would put deposition further downhill. No rate or simulation uses it. Against the tabulated enthalpies of 12 reductions of gaseous halides and oxides by H₂, the mean absolute error was 0.46 eV (20% of the mean size) in ωB97M-V, 0.55 (23%) in ωB97M(2) and 0.35 (15%) in CCSD(T). So ωB97M-V missed our pass mark (0.5 eV and 15%). On the 26 reactions by which the slabs' methods were checked, the mean absolute error was 0.72 eV (21% of the mean size) in ωB97M-V, 0.85 (25%) in ωB97M(2) and 0.32 (9.4%) in CCSD(T). On the 3 that burn ligands, the mean absolute error was 1.68 eV (2.7% of the mean size) in ωB97M-V, 1.68 (2.7%) in ωB97M(2) and 0.32 (2.1%) in CCSD(T) (on the 1 that gave a value). No scored case had Rh or Ir. The double hybrid ωB97M(2) can break down on Ni and Co complexes: it gives 4.0 eV for Ni(CO)4 → Ni + 4 CO, over twice CCSD(T)'s 1.9. No scored case had Co.", "enthalpy_at_25_°C_eV": {"ωB97M-V": 16.72, "ωB97M(2)": 19.54}}}, "doses": [{"dose": "Co(EtCp)2", "sum": "2 Co(EtCp)2(g) + 9 Al* → Co2Al9(s) + 4 CCHCHCC* + 2 CCHCC* + 13 H2(g)", "steps": [{"step": "Co(EtCp)2(g) → Co(EtCp)2*", "times": "2", "rev-vdW-DF2": [-1.73, 0.0, 3.7, 3.7, 3.6], "r²SCAN+rVV10": [-1.8, 0.0, 3.7, 3.7, 3.6], "optB88-vdW": [-1.65, 0.0, 3.7, 3.7, 3.6], "RPBE": [0.12, 0.12, -4.4, -4.1, -3.8]}, {"step": "Co(EtCp)2* → Co(cyclo[C(CHCH3)CHCHCHCH])(EtCp)* + H*", "times": "2", "rev-vdW-DF2": [-0.79, 0.62, 7.2, 8.3, 9.0], "r²SCAN+rVV10": [-0.93, 0.66, 6.8, 7.9, 8.7], "optB88-vdW": [-0.49, 0.67, 6.7, 7.9, 8.7], "RPBE": [0.36, 0.77, 5.7, 7.0, 7.9], "bonds_at_the_saddle": "C–H 1.44 Å", "log10_prefactor": 13.8}, {"step": "Co(cyclo[C(CHCH3)CHCHCHCH])(EtCp)* → Co(EtCp)* + cyclo[C(CHCH3)CHCHCHCH]*", "times": "2", "note": "Its lowest proposed path had no saddle. Any further barrier is the height of a pose on that path over the lowest one.", "rev-vdW-DF2": [-1.03, 0.18, 10.9, 11.3, 11.7], "r²SCAN+rVV10": [-1.05, 11.2, 11.6, 11.9], "optB88-vdW": [-1.26, 0.08, 12.0, 12.2, 12.4], "RPBE": [-1.84, 0.0, 13.0, 13.1, 13.1], "log10_prefactor": 12.9}, {"step": "Co(EtCp)* → Co(cyclo[C(CHCH3)CHCHCHCH])* + H*", "times": "2", "rev-vdW-DF2": [-0.25, 0.68, 7.2, 8.2, 8.9], "r²SCAN+rVV10": [0.74, 6.5, 7.6, 8.4], "optB88-vdW": [0.0, 0.72, 6.8, 7.8, 8.6], "RPBE": [0.31, 0.89, 5.0, 6.3, 7.3], "bonds_at_the_saddle": "C–H 1.75 Å", "log10_prefactor": 14.1}, {"step": "Co(cyclo[C(CHCH3)CHCHCHCH])* → Co* + cyclo[C(CHCH3)CHCHCHCH]*", "times": "2", "rev-vdW-DF2": [0.5, 0.93, 3.3, 5.0, 6.2], "r²SCAN+rVV10": [-0.1, 2.2, 3.8], "optB88-vdW": [0.44, 0.88, 3.9, 5.5, 6.6], "RPBE": [1.03, 2.3, 4.2, 5.5], "bonds_at_the_saddle": "Co–C 2.36 Å", "log10_prefactor": 13.2}, {"step": "cyclo[C(CHCH3)CHCHCHCH]* → cyclo[C(CHCH2)CHCHCHCH]* + H*", "times": "4", "rev-vdW-DF2": [-0.58, 0.26, 10.9, 11.1, 11.3], "r²SCAN+rVV10": [-0.69, 0.18, 11.7, 11.8, 11.9], "optB88-vdW": [0.41, 9.3, 9.8, 10.2], "RPBE": [-0.26, 0.55, 7.8, 8.5, 9.1], "bonds_at_the_saddle": "C–H 1.43 Å", "log10_prefactor": 13.4}, {"step": "cyclo[C(CHCH2)CHCHCHCH]* → cyclo[C(CHCH)CHCHCHCH]* + H*", "times": "4", "rev-vdW-DF2": [-0.23, 0.35, 11.1, 11.5, 11.8], "r²SCAN+rVV10": [-0.23, 0.35, 11.0, 11.4, 11.7], "optB88-vdW": [-0.13, 0.47, 9.7, 10.4, 10.8], "RPBE": [9.9, 10.5, 10.9], "bonds_at_the_saddle": "C–H 1.68 Å", "log10_prefactor": 14.5}, {"step": "cyclo[C(CHCH)CHCHCHCH]* → cyclo[C(CCH)CHCHCHCH]* + H*", "times": "4", "rev-vdW-DF2": [-0.34, 0.7, 6.9, 8.0, 8.8], "r²SCAN+rVV10": [-0.56, 0.59, 8.1, 9.0, 9.6], "optB88-vdW": [-0.25, 0.78, 6.0, 7.2, 8.1], "RPBE": [-0.24, 0.8, 5.8, 7.1, 8.0], "bonds_at_the_saddle": "C–H 1.54 Å", "log10_prefactor": 14.1}, {"step": "cyclo[C(CCH)CHCHCHCH]* → cyclo[C(CCH)CCHCHCH]* + H*", "times": "4", "rev-vdW-DF2": [0.04, 0.67, 7.5, 8.6, 9.4], "r²SCAN+rVV10": [0.1, 0.78, 6.4, 7.7, 8.6], "optB88-vdW": [-0.01, 0.63, 8.0, 9.0, 9.7], "RPBE": [-0.07, 0.57, 8.6, 9.5, 10.1], "bonds_at_the_saddle": "C–H 1.68 Å", "log10_prefactor": 14.5}, {"step": "cyclo[C(CCH)CCHCHCH]* → cyclo[C(CC)CCHCHCH]* + H*", "times": "4", "rev-vdW-DF2": [0.17, 1.06, 3.4, 5.2, 6.5], "r²SCAN+rVV10": [0.13, 1.08, 3.2, 5.0, 6.3], "optB88-vdW": [0.18, 1.08, 3.2, 5.0, 6.3], "RPBE": [0.23, 1.13, 2.7, 4.6, 6.0], "bonds_at_the_saddle": "C–H 1.56 Å", "log10_prefactor": 14.5}, {"step": "cyclo[C(CC)CCHCHCH]* → CCHCHCHCCC*", "times": "4", "rev-vdW-DF2": [0.21, 0.87, 4.8, 6.4, 7.5], "r²SCAN+rVV10": [0.2, 0.93, 4.2, 5.9, 7.0], "optB88-vdW": [0.2, 0.84, 5.0, 6.6, 7.6], "RPBE": [0.2, 0.81, 5.4, 6.8, 7.9], "bonds_at_the_saddle": "C–C 2.18 Å", "log10_prefactor": 14.0}, {"step": "CCHCHCHCCC* → CCHCHCHC* + C2*", "times": "4", "rev-vdW-DF2": [-0.69, 0.33, 9.8, 10.3, 10.7], "r²SCAN+rVV10": [-0.68, 0.27, 10.3, 10.8, 11.1], "optB88-vdW": [-0.75, 0.34, 9.6, 10.2, 10.6], "RPBE": [-0.79, 0.36, 9.4, 10.0, 10.5], "bonds_at_the_saddle": "C–C 1.86 Å", "log10_prefactor": 13.2}, {"step": "CCHCHCHC* → CCHCHCC* + H*", "times": "4", "rev-vdW-DF2": [0.36, 1.83, -4.7, -1.6, 0.6], "r²SCAN+rVV10": [0.25, 1.78, -4.2, -1.1, 1.0], "optB88-vdW": [0.44, 1.93, -5.7, -2.4, -0.1], "RPBE": [0.56, 2.08, -7.3, -3.7, -1.2], "bonds_at_the_saddle": "C–H 1.55 Å", "log10_prefactor": 14.5}, {"step": "C2* + H* → CHC*", "times": "2", "rev-vdW-DF2": [-0.28, 1.02, 2.3, 4.2, 5.5], "r²SCAN+rVV10": [-0.32, 1.02, 2.3, 4.2, 5.5], "optB88-vdW": [-0.27, 1.06, 1.8, 3.8, 5.2], "RPBE": [-0.35, 0.99, 2.5, 4.4, 5.7], "bonds_at_the_saddle": "C–H 1.62 Å", "log10_prefactor": 13.1}, {"step": "CHC* + C2* → CCHCC*", "times": "2", "rev-vdW-DF2": [-0.45, 0.74, 4.9, 6.3, 7.3], "r²SCAN+rVV10": [-0.42, 0.66, 5.7, 6.9, 7.8], "optB88-vdW": [-0.37, 0.85, 3.7, 5.3, 6.4], "RPBE": [-0.64, 0.68, 5.6, 6.8, 7.7], "bonds_at_the_saddle": "C–C 2.13 Å", "log10_prefactor": 12.8}, {"step": "2 H* → H2*, with no saddle by assumption", "times": "13", "note": "Many starts of H2* fell apart as they relaxed on the learned potential PET-MAD, so the simulation lets it split and rejoin with no saddle, beside any path that has one. DFT didn't test that.", "reaction_energy_eV": {"rev-vdW-DF2": 1.43, "r²SCAN+rVV10": 1.67, "optB88-vdW": 1.3, "RPBE": 1.2}}, {"step": "H2* → H2(g)", "times": "13", "rev-vdW-DF2": [0.04, 0.04, 11.6, 11.5, 11.4], "r²SCAN+rVV10": [0.04, 0.04, 11.7, 11.6, 11.5], "optB88-vdW": [0.05, 0.05, 11.5, 11.4, 11.3], "RPBE": [0.0, 0.0, 12.1, 11.9, 11.8], "log10_prefactor": 11.9}, {"step": "Co* → Co(s)", "times": "2", "note": "r²SCAN+rVV10's energy is left out, since the adatom's borrowed change with spin wouldn't cancel against the solid's own. That functional's simulation still uses it.", "reaction_energy_eV": {"rev-vdW-DF2": -0.96, "optB88-vdW": -0.91, "RPBE": -0.7}}, {"step": "2/9 Co(s) + Al* → 1/9 Co2Al9(s)", "times": "9", "reaction_energy_eV": {"r²SCAN+rVV10": 0.2, "optB88-vdW": 0.17, "RPBE": -0.04}}]}, {"dose": "Al(N(CH3)2)3", "sum": "9/2 [Al(N(CH3)2)3]2(g) → 9 Al(N(CH3)2)* + 18 CH3NCH2(g) + 9 H2(g)", "steps": [{"step": "[Al(N(CH3)2)3]2(g) → 2 Al(N(CH3)2)3*", "times": "9/2", "rev-vdW-DF2": [-3.2, 0.0, 4.7, 4.6, 4.3], "r²SCAN+rVV10": [-3.2, 0.0, 4.7, 4.6, 4.5], "optB88-vdW": [-3.31, 0.0, 4.7, 4.6, 4.5], "RPBE": [-0.5, 0.0, -2.1, -4.4, -5.9]}, {"step": "Al(N(CH3)2)3* → Al(N(CH3)2)2* + N(CH3)2*", "times": "9", "rev-vdW-DF2": [-0.09, 0.47, 7.0, 7.8, 8.5], "r²SCAN+rVV10": [-0.2, 0.21, 9.7, 10.1, 10.4], "optB88-vdW": [0.05, 0.6, 5.6, 6.7, 7.5], "RPBE": [0.04, 0.65, 5.1, 6.3, 7.1], "bonds_at_the_saddle": "Al–N 2.27 Å", "log10_prefactor": 12.0}, {"step": "Al(N(CH3)2)2* → Al(N(CH3)2)* + N(CH3)2*", "times": "9", "rev-vdW-DF2": [0.07, 0.61, 7.5, 8.6, 9.3], "r²SCAN+rVV10": [-0.19, 0.44, 9.3, 10.0, 10.6], "optB88-vdW": [0.17, 0.65, 7.0, 8.2, 9.0], "RPBE": [-0.06, 0.51, 8.6, 9.5, 10.1], "bonds_at_the_saddle": "Al–N 2.43 Å", "log10_prefactor": 13.9}, {"step": "N(CH3)2* → CH3NCH2* + H*", "times": "18", "rev-vdW-DF2": [-0.84, 0.3, 11.0, 11.4, 11.7], "r²SCAN+rVV10": [-1.0, 0.29, 11.1, 11.5, 11.8], "optB88-vdW": [-0.68, 0.38, 10.1, 10.7, 11.1], "RPBE": [-0.7, 0.38, 10.2, 10.7, 11.1], "bonds_at_the_saddle": "C–H 1.48 Å", "log10_prefactor": 14.1}, {"step": "CH3NCH2* → CH3NCH2(g)", "times": "18", "rev-vdW-DF2": [2.0, 2.0, -3.0, 0.7, 3.3], "r²SCAN+rVV10": [2.35, 2.35, -6.7, -2.4, 0.6], "optB88-vdW": [1.88, 1.88, -1.7, 1.8, 4.2], "RPBE": [0.94, 0.94, 8.4, 10.0, 11.2], "log10_prefactor": 18.3}, {"step": "2 H* → H2*, with no saddle by assumption", "times": "9", "values": "as above"}, {"step": "H2* → H2(g)", "times": "9", "values": "as above"}]}, {"dose": "H2", "sum": "9 Al(N(CH3)2)* + 4 CCHCHCC* + 2 CCHCC* + 93/2 H2(g) → 9 Al* + 9 CH3NCH2(g) + 28 CH4(g)", "steps": [{"step": "CCHCHCC* → CHCHCC* + C*", "times": "4", "rev-vdW-DF2": [0.51, 1.64, -4.9, -1.9, 0.1], "r²SCAN+rVV10": [0.36, 1.57, -4.2, -1.3, 0.7], "optB88-vdW": [0.54, 1.69, -5.4, -2.4, -0.2], "RPBE": [0.81, 1.89, -7.6, -4.2, -1.8], "bonds_at_the_saddle": "C–C 1.96 Å", "log10_prefactor": 12.5}, {"step": "Al(N(CH3)2)* → Al* + N(CH3)2*", "times": "9", "rev-vdW-DF2": [0.64, 1.17, -0.7, 1.4, 2.9], "r²SCAN+rVV10": [0.63, 1.23, -1.3, 0.9, 2.5], "optB88-vdW": [0.7, 1.21, -1.1, 1.1, 2.6], "RPBE": [1.32, 1.79, -7.2, -4.0, -1.7], "bonds_at_the_saddle": "Al–N 2.45 Å", "log10_prefactor": 11.7}, {"step": "CHCHCC* → CCHCC* + H*", "times": "4", "rev-vdW-DF2": [-0.14, 0.55, 9.1, 9.9, 10.5], "r²SCAN+rVV10": [-0.21, 0.56, 9.0, 9.8, 10.4], "optB88-vdW": [-0.07, 0.63, 8.2, 9.1, 9.8], "RPBE": [-0.07, 0.63, 8.2, 9.1, 9.8], "bonds_at_the_saddle": "C–H 1.60 Å", "log10_prefactor": 14.7}, {"step": "N(CH3)2* → CH3NCH2* + H*", "times": "9", "values": "as above"}, {"step": "CCHCC* → CHC* + C2*", "times": "6", "rev-vdW-DF2": [0.45, 1.19, 0.2, 2.3, 3.8], "r²SCAN+rVV10": [0.42, 1.09, 1.2, 3.2, 4.5], "optB88-vdW": [0.37, 1.22, -0.2, 2.0, 3.6], "RPBE": [0.64, 1.32, -1.2, 1.2, 2.8], "bonds_at_the_saddle": "C–C 2.13 Å", "log10_prefactor": 12.7}, {"step": "CH3NCH2* → CH3NCH2(g)", "times": "9", "values": "as above"}, {"step": "H2(g) → H2*", "times": "93/2", "rev-vdW-DF2": [-0.04, 0.0, 5.8, 5.7, 5.7], "r²SCAN+rVV10": [-0.04, 0.0, 5.8, 5.7, 5.7], "optB88-vdW": [-0.05, 0.0, 5.8, 5.7, 5.7], "RPBE": [0.0, 0.0, 5.8, 5.7, 5.7]}, {"step": "H2* → 2 H*, with no saddle by assumption", "times": "93/2", "note": "Many starts of H2* fell apart as they relaxed on the learned potential PET-MAD, so the simulation lets it split and rejoin with no saddle, beside any path that has one. DFT didn't test that.", "reaction_energy_eV": {"rev-vdW-DF2": -1.43, "r²SCAN+rVV10": -1.67, "optB88-vdW": -1.3, "RPBE": -1.2}}, {"step": "2 C* → C2*", "times": "2", "rev-vdW-DF2": [0.5, 1.68, -4.3, -1.2, 1.0], "r²SCAN+rVV10": [0.77, 1.94, -7.0, -3.5, -1.0], "optB88-vdW": [0.38, 1.67, -4.2, -1.1, 1.1], "RPBE": [0.2, 1.73, -4.9, -1.7, 0.6], "bonds_at_the_saddle": "C–C 2.00 Å", "log10_prefactor": 13.6}, {"step": "C2* + H* → CHC*", "times": "8", "values": "as above"}, {"step": "CHC* + H* → C2H2*", "times": "14", "rev-vdW-DF2": [-0.25, 0.92, 3.8, 5.5, 6.8], "r²SCAN+rVV10": [-0.3, 0.96, 3.4, 5.2, 6.5], "optB88-vdW": [-0.25, 0.95, 3.4, 5.2, 6.5], "RPBE": [-0.32, 0.85, 4.5, 6.1, 7.3], "bonds_at_the_saddle": "C–H 1.58 Å", "log10_prefactor": 13.6}, {"step": "C2H2* → 2 CH*", "times": "14", "rev-vdW-DF2": [0.31, 1.62, -3.6, -0.7, 1.4], "r²SCAN+rVV10": [0.37, 1.71, -4.6, -1.5, 0.7], "optB88-vdW": [0.34, 1.58, -3.2, -0.4, 1.7], "RPBE": [0.26, 1.63, -3.7, -0.8, 1.3], "bonds_at_the_saddle": "C–C 2.11 Å", "log10_prefactor": 13.6}, {"step": "CH* + H* → CH2*", "times": "28", "rev-vdW-DF2": [0.65, 0.69, 5.7, 7.0, 8.0], "r²SCAN+rVV10": [0.65, 0.7, 5.6, 6.9, 7.9], "optB88-vdW": [0.65, 0.71, 5.5, 6.9, 7.9], "RPBE": [0.62, 0.68, 5.8, 7.1, 8.1], "bonds_at_the_saddle": "C–H 1.50 Å", "log10_prefactor": 13.1}, {"step": "CH2* + H* → CH3*", "times": "28", "rev-vdW-DF2": [0.11, 0.5, 6.8, 7.8, 8.6], "r²SCAN+rVV10": [0.19, 0.62, 5.5, 6.8, 7.7], "optB88-vdW": [0.01, 0.44, 7.4, 8.3, 9.0], "RPBE": [0.02, 0.45, 7.3, 8.2, 8.9], "bonds_at_the_saddle": "C–H 1.72 Å", "log10_prefactor": 12.2}, {"step": "CH3* + H* → CH4*", "times": "28", "rev-vdW-DF2": [1.06, 2.0, 4.1, 5.6], "r²SCAN+rVV10": [0.7, 1.21, 0.3, 2.7, 4.4], "optB88-vdW": [0.29, 1.0, 2.6, 4.6, 6.0], "RPBE": [-0.03, 0.9, 3.7, 5.5, 6.7], "bonds_at_the_saddle": "C–H 1.51 Å", "log10_prefactor": 13.4}, {"step": "CH4* → CH4(g)", "times": "28", "rev-vdW-DF2": [0.12, 0.12, 11.6, 11.6, 11.6], "r²SCAN+rVV10": [0.13, 0.13, 11.5, 11.5, 11.5], "optB88-vdW": [11.2, 11.3, 11.3], "RPBE": [-0.05, 0.0, 13.0, 13.1, 12.8], "log10_prefactor": 12.6}]}]}, "competing_reactions": {"fastest_steps_of_each_reactant_and_ligand": {"Co(EtCp)2*": [{"step": "Co(EtCp)2* → Co(cyclo[C(CHCH3)CHCHCHCH])(EtCp)* + H*", "values": "as above"}, {"step": "Co(EtCp)2* → Co(EtCp)2(g)", "rev-vdW-DF2": [1.73, 1.73, 1.4, 4.5, 6.7], "r²SCAN+rVV10": [1.8, 1.8, 0.6, 3.9, 6.2], "optB88-vdW": [1.65, 1.65, 2.2, 5.2, 7.3], "RPBE": [-0.12, 0.0, 13.0, 13.1, 13.1], "log10_prefactor": 19.8}, {"step": "Co(EtCp)2* → Co(EtCp)* + (EtCp)*", "note": "Its top is the highest of several saddles.", "rev-vdW-DF2": [-1.36, 1.4, 3.4, 4.8], "r²SCAN+rVV10": [-1.32, 1.32, -0.3, 2.0, 3.7], "optB88-vdW": [-1.38, 1.13, 1.8, 3.7, 5.1], "RPBE": [-1.24, 1.05, 2.5, 4.4, 5.7], "bonds_at_the_saddle": "Co–C 2.04 Å", "log10_prefactor": 13.6}], "Al(N(CH3)2)3*": [{"step": "Al(N(CH3)2)3* → Al(N(CH3)2)2* + N(CH3)2*", "values": "as above"}, {"step": "Al(N(CH3)2)3* → Al(N(CH3)2)3(g)", "rev-vdW-DF2": [2.55, 2.55, -7.6, -3.0, 0.2], "r²SCAN+rVV10": [2.65, 2.65, -8.7, -3.9, -0.6], "optB88-vdW": [2.67, 2.67, -8.9, -4.0, -0.7], "RPBE": [0.68, 0.68, 12.3, 13.1, 13.1], "log10_prefactor": 19.4}], "H2*": [{"step": "H2* → H2(g)", "values": "as above"}, {"step": "H2* → 2 H*", "rev-vdW-DF2": [-1.43, 0.07, 10.5, 10.5, 10.6], "r²SCAN+rVV10": [-1.67, 0.01, 11.1, 11.1, 11.1], "optB88-vdW": [-1.3, 0.08, 10.3, 10.4, 10.5], "RPBE": [-1.2, 9.6, 9.8, 10.0], "bonds_at_the_saddle": "H–H 0.76 Å", "log10_prefactor": 11.1}], "(EtCp)*": [{"step": "(EtCp)* → cyclo[C(CHCH3)CHCHCHCH]* + H*", "rev-vdW-DF2": [0.25, 11.1, 11.3, 11.5], "r²SCAN+rVV10": [-0.66, 12.2, 12.2, 12.2], "optB88-vdW": [-0.36, 0.34, 10.2, 10.6, 10.8], "RPBE": [-0.24, 0.49, 8.6, 9.2, 9.7], "bonds_at_the_saddle": "C–H 1.46 Å", "log10_prefactor": 13.5}], "N(CH3)2*": [{"step": "N(CH3)2* → CH3NCH2* + H*", "values": "as above"}]}, "the_precursor_alone": {"about": "One dose and purge of the precursor on the clean face at 400 °C, in rev-vdW-DF2's simulation.", "gases_given_off_less_taken_up_per_nm2": {"H2(g)": 9.9, "Co(EtCp)2(g)": -1.6}, "left_on_each_nm2": {"CCHCHCC*": 2.3, "CCHCC*": 1.6, "CCHCHCHC*": 0.94, "Co*": 0.28}, "one_of_its_routes": "Co(EtCp)2(g) → Co(s) + 2 CCHCHCHC* + CCHCC* + 11/2 H2(g)", "steps": [{"step": "Co(EtCp)2(g) → Co(EtCp)2*", "values": "as above"}, {"step": "Co(EtCp)2* → Co(cyclo[C(CHCH3)CHCHCHCH])(EtCp)* + H*", "values": "as above"}, {"step": "Co(cyclo[C(CHCH3)CHCHCHCH])(EtCp)* → Co(EtCp)* + cyclo[C(CHCH3)CHCHCHCH]*", "values": "as above"}, {"step": "Co(EtCp)* → Co(cyclo[C(CHCH3)CHCHCHCH])* + H*", "values": "as above"}, {"step": "Co(cyclo[C(CHCH3)CHCHCHCH])* → Co* + cyclo[C(CHCH3)CHCHCHCH]*", "values": "as above"}, {"step": "cyclo[C(CHCH3)CHCHCHCH]* → cyclo[C(CHCH2)CHCHCHCH]* + H*", "times": "2", "values": "as above"}, {"step": "cyclo[C(CHCH2)CHCHCHCH]* → cyclo[C(CHCH)CHCHCHCH]* + H*", "times": "2", "values": "as above"}, {"step": "cyclo[C(CHCH)CHCHCHCH]* → cyclo[C(CCH)CHCHCHCH]* + H*", "times": "2", "values": "as above"}, {"step": "cyclo[C(CCH)CHCHCHCH]* → cyclo[C(CCH)CCHCHCH]* + H*", "times": "2", "values": "as above"}, {"step": "cyclo[C(CCH)CCHCHCH]* → cyclo[C(CC)CCHCHCH]* + H*", "times": "2", "values": "as above"}, {"step": "cyclo[C(CC)CCHCHCH]* → CCHCHCHCCC*", "times": "2", "values": "as above"}, {"step": "CCHCHCHCCC* → CCHCHCHC* + C2*", "times": "2", "values": "as above"}, {"step": "C2* + H* → CHC*", "values": "as above"}, {"step": "CHC* + C2* → CCHCC*", "values": "as above"}, {"step": "2 H* → H2*, with no saddle by assumption", "times": "11/2", "values": "as above"}, {"step": "H2* → H2(g)", "times": "11/2", "values": "as above"}, {"step": "Co* → Co(s)", "values": "as above"}]}, "by_thermodynamics": {"about": "Each reactant's most favourable overall reaction by itself or with the film, whatever its rate, among the calculated solids and this network's gases, by rev-vdW-DF2's free energy at 300 °C.", "Co(EtCp)2": {"reaction": "Co(EtCp)2(g) → Co(s) + 19/2 C(s) + 9/2 CH4(g)", "electronic energy, and free energy at 200, 300 and 400 °C with each gas at 1 bar, in eV": {"rev-vdW-DF2": [-5.18, -7.31, -7.7, -8.08], "r²SCAN+rVV10": [-5.29, -7.42, -7.81, -8.19], "optB88-vdW": [-5.34, -7.47, -7.86, -8.23], "RPBE": [-4.39, -6.52, -6.92, -7.29]}, "agreement": "The functionals agree on the sign at 300 °C, where they differ by up to 0.94 eV, or 12% of its mean size."}, "Al(N(CH3)2)3": {"reaction": "4 CoAl(s) + [Al(N(CH3)2)3]2(g) → 6 AlN(s) + 4 Co(s) + 3 C(s) + 9 CH4(g)", "electronic energy, and free energy at 200, 300 and 400 °C with each gas at 1 bar, in eV": {"rev-vdW-DF2": [-13.83, -19.33, -20.3, -21.26], "r²SCAN+rVV10": [-15.72, -21.23, -22.2, -23.15], "optB88-vdW": [-14.72, -20.23, -21.2, -22.15], "RPBE": [-13.42, -18.93, -19.9, -20.85]}, "agreement": "The functionals agree on the sign at 300 °C, where they differ by up to 2.30 eV, or 11% of its mean size."}, "H2": "none"}, "decomposition_in_the_gas": {"method": "Single points in Gaussian bases in our DFT code, on PBE0-D3(BJ) structures, for the single steps that a search with the learned potential OrbMol-v2 found likeliest. Saddles have transition-state theory's rates, and bonds that break without one a ceiling, from rejoining at every collision. The rates are for 10 Pa of the vapour in 100 Pa of N2, and are forward ones alone, so less is lost where the products rejoin. Surfaces, chains and routes of several steps aren't counted, and can be far faster. Against 5 measured rates of silanes' and aluminium alkyls' eliminations at high pressure, the rates were off by a mean factor of 18.1 in ωB97M-V, 19.8 in PBE0-D3(BJ) and 86.0 in r²SCAN-D4. As free-energy barriers, in ωB97M-V, 8 differences between them of over 0.2 eV (0.68 on average) were 29% off, and 100% had the right sign. So ωB97M-V missed our pass mark (tenfold, with differences under 50% off and 85% right in sign). No transition metal's rate was checked, nor the slowing at low pressure. These rates aren't in the simulation.", "Co(EtCp)2": {"fastest_at_400_°C": "Co(EtCp)2 → Co(cyclo[C(CH2)CHCHCHCH])(EtCp) + CH3", "doubts": ["Some of these results are doubtful; see the notes after them."], "log10 of a ceiling on the calculated channels' forward rate per second at 200, 300 and 400 °C": {"ωB97M-V": [-14.2, -8.6, -4.6], "PBE0-D3(BJ)": [-12.2, -7.0, -3.3], "r²SCAN-D4": [-6.2, -2.0, 0.9], "ωB97M(2)": [-1.8, 1.6, 4.0]}, "notes_on_the_results": {"doubts": ["The energy of Co(EtCp)2 → Co(cyclo[C(CH2)CHCHCHCH])(EtCp) + CH3 by ωB97M(2) lies 40 kJ/mol outside the other functionals' 238 to 310 (all electronic). Either side may be wrong."]}}, "Al(N(CH3)2)3": {"fastest_at_400_°C": "Al(N(CH3)2)3 → AlH(N(CH3)2)2 + CH3NCH2", "doubts": ["These are the rates of the route through single Al(N(CH3)2)3 alone, and neither the vapour's rate nor a ceiling on it: at 300 °C it's mostly oligomers, which may decompose far faster by themselves.", "Some of these results are doubtful; see the notes after them."], "log10 of the calculated channels' forward rate per second at 200, 300 and 400 °C": {"ωB97M-V": [-10.5, -5.0, -1.2], "PBE0-D3(BJ)": [-9.6, -4.3, -0.5], "r²SCAN-D4": [-8.3, -3.2, 0.4], "ωB97M(2)": [-10.5, -5.0, -1.2], "CCSD(T)": [-10.8, -5.3, -1.4]}, "notes_on_the_results": {"doubts": ["The splitting of Al2(N(CH3)2)6 isn't counted as decomposition. In ωB97M-V, under 0.1% of the formula units in 10 Pa are single Al(N(CH3)2)3 at 100 °C, and 16.8% at 400 °C. The total lacks their reactions with each other, and the oligomers' own channels."]}}, "H2": {"fastest_at_400_°C": "H2 → 2 H", "log10 of a ceiling on the calculated channels' forward rate per second at 200, 300 and 400 °C": {"ωB97M-V": [-39.8, -31.6, -25.8], "PBE0-D3(BJ)": [-38.0, -30.1, -24.5], "r²SCAN-D4": [-39.4, -31.3, -25.6], "ωB97M(2)": [-39.8, -31.6, -25.8], "CCSD(T)": [-40.2, -31.9, -26.1]}}}}, "simulated_growth": {"about": "Simulated every 25 °C. Growth is the metal's atoms a nm² in the last cycle, and counts from 0.15. It's unlimited, as in chemical vapour deposition, if it's over 30 or if a dose of the precursor by itself still deposits over a quarter as much after 200 to 1,900 s of it, on the shared steps, which lack any traps or routes that this cycle's add. That deposit may then still be changing, by tenfold or more. What one reactant deposits otherwise is named at about that share, and etching is a net loss of the metal. Such rates assume an endless supply of gas. Self-limited growth needn't be saturated, since the cycle may clear the residues that stop a reactant by itself. A window is where growth is self-limited, the metal's share of the deposit is within 9 at.% of the film's, the precursor doesn't go on depositing with its residues, and no foreign solid is named. One is named only if it's favoured at the end of every dose (in unlimited growth, of the precursor's), among the elements and the incomplete set of compounds, nearly all binary, that were calculated. The face also has to hold over one atom a nm² of each of its foreign elements, even if only in whole ligands, so a solid may be favoured within a window too. Of several, the one that gains most for each of its atoms is named, though another may be more stable. Wherever growth passed those tests as self-limited, up to five cycles were also run with the precursor's dose 100 times as long, and likewise with that of any co-reactant with Al or Zn. The precursor's part of a deposit is its metal, and that co-reactant's is all the rest. Unless that part was then under 4.5 atoms a nm², or under 7.5 times the usual growth, whole runs followed with the dose 10 and 100 times as long, and one that swings gives its mean. A rise from one length to the next is steep if each usual dose's length adds over 0.15 atoms a nm², and over a quarter of the usual growth. Growth doesn't count as self-limited where that part passes 45 atoms a nm² (80 for the precursor on a metal, with a co-reactant of Si or B, or with one of Al or Zn where the precursor alone deposits under 0.15) with or after a steep rise, even if it then levels off. Where the hundredfold dose gave under 45, but over 13.5 and over 22.5 times the usual growth, a dose 1,000 times as long was run too, which counts only if its own rise is steep. All those runs start from the clean face, which a longer dose can poison sooner, so a rise can be missed. The amounts are given up to 400 °C, and not for the further runs. All four functionals put every checked deposition from a halide, a carbonyl or RuO4 too far uphill, by about half of its enthalpy's mean size, so a lack of growth, or etching, may be false even where they agree.", "doubt": "The precursor's carbon has no sink in the model's main runs, so any that stays shuts the face, and limits the growth by assumption. A lack of deposition by the precursor alone, or a window's upper end, is therefore no sign that it's stable. In the other limit, if its carbon can also become graphite with no barrier, which may be too easy, the precursor alone first goes on depositing at 550 °C in rev-vdW-DF2. Only bare C atoms and chains become graphite, so any other fragments can jam the face, and delay that by over 100 K.", "rev-vdW-DF2": {"outcomes": {"50 to 250 °C": "no growth of CoAl, with solid AlN favoured", "275 °C": "the cycles deposit an excess of the co-reactant's metal, with solid C favoured", "300 to 400 °C": "the cycles deposit an excess of the co-reactant's metal, with solid Al4C3 favoured", "425 °C": "self-limited growth, off the film's composition, with solid Al4C3 favoured", "450 °C": "self-limited growth, off the film's composition, with solid C favoured; a dose converts or removes nearly all of the main solid within reach, so the amounts may depend on that assumed depth", "475 °C": "self-limited growth, off the film's composition, with solid C favoured", "500 to 600 °C": "self-limited growth, off the film's composition", "625 to 650 °C": "growth, off the film's composition; the deposit rises steeply with a longer dose of Al(N(CH3)2)3, to several layers"}, "°C": [100, 150, 200, 250, 300, 350, 400], "Co in a cycle": [0, 0, 0, 0, 0, 0, 0.066], "Al in a cycle": [0, 0, 0.1, 0.073, 1.5, 1.6, 1.8], "Co from the precursor alone, with no sink for its carbon": [0, 0, 0, 0, 0, 0, 0], "Co from the precursor alone, if its residues can form solids, and its carbon graphite, with no barrier": [0, 0, 0, 0, 0, 0, 0], "still_changing_in_the_last_cycle": "75, 175 to 200 and 250 to 275 °C", "C left in broken ligands by its first dose": [18, 23, 23, 23, 23, 23, 22], "at_250_°C_where_the_cycles_give_no_growth": {"left_on_each_nm2": {"Al*": 14, "CCHCHCHC*": 5.0, "Al(N(CH3)2)*": 4.3, "H*": 0.4}, "most_limiting_step": "None was confirmed. Making CHC* + C2* → CCHCC* ten times faster both ways raises the growth a few cycles later from 1.5e-07 to 3e-06, the most of 3 tried that pile up no residue, but that gain fades. Over the last 20 of 200 more cycles the mean growth is 1.7e-07 with that haste, and 7.4e-09 without. No other step was followed so long."}}, "r²SCAN+rVV10": {"outcomes": {"50 to 275 °C": "no growth of CoAl, with solid AlN favoured", "300 to 425 °C": "the cycles deposit an excess of the co-reactant's metal, with solid Al4C3 favoured", "450 °C": "self-limited growth, off the film's composition, with solid Al4C3 favoured", "475 to 650 °C": "self-limited growth, off the film's composition"}, "°C": [100, 150, 200, 250, 300, 350, 400], "Co in a cycle": [0, 0, 0, 0, 0, 0, 0], "Al in a cycle": [0, 0, 0.12, 0.1, 1.5, 1.7, 2.1], "Co from the precursor alone, with no sink for its carbon": [0, 0, 0, 0, 0, 0, 0], "Co from the precursor alone, if its residues can form solids, and its carbon graphite, with no barrier": [0, 0.011, 0, 0, 0, 0, 0], "still_changing_in_the_last_cycle": "250 to 275 °C", "C left in broken ligands by its first dose": [17, 19, 22, 23, 23, 23, 22], "at_275_°C_where_the_cycles_give_no_growth": {"left_on_each_nm2": {"Al*": 14, "CCHCHCHC*": 4.9, "H*": 3.3, "AlH*": 2.7}}}, "optB88-vdW": {"outcomes": {"50 to 275 °C": "no growth of CoAl, with solid AlN favoured", "300 °C": "the cycles deposit an excess of the co-reactant's metal, with solid C favoured", "325 °C": "the cycles deposit an excess of the co-reactant's metal, with solid Al4C3 favoured", "350 °C": "no growth of CoAl", "375 to 425 °C": "the cycles deposit an excess of the co-reactant's metal, with solid Al4C3 favoured", "450 °C": "self-limited growth, off the film's composition, with solid Al4C3 favoured", "475 °C": "self-limited growth, off the film's composition, with solid C favoured; a dose converts or removes nearly all of the main solid within reach, so the amounts may depend on that assumed depth", "500 °C": "self-limited growth, off the film's composition", "525 °C": "self-limited growth, off the film's composition; a dose converts or removes nearly all of the main solid within reach, so the amounts may depend on that assumed depth", "550 to 650 °C": "self-limited growth, off the film's composition"}, "°C": [100, 150, 200, 250, 300, 350, 400], "Co in a cycle": [0, 0, 0, 0, 0, 0.0069, 0.034], "Al in a cycle": [0.012, 0, 0.035, 0.021, 1.4, 0.014, 1.6], "Co from the precursor alone, with no sink for its carbon": [0, 0, 0, 0, 0, 0, 0], "Co from the precursor alone, if its residues can form solids, and its carbon graphite, with no barrier": [0, 0, 0, 0, 0, 0, 0], "still_changing_in_the_last_cycle": "200 and 350 °C", "C left in broken ligands by its first dose": [18, 23, 23, 23, 23, 23, 22], "at_350_°C_where_the_cycles_give_no_growth": {"left_on_each_nm2": {"Al*": 14, "CCHCHCHC*": 3.6, "CCHCHCC*": 1.2, "AlH*": 0.13}, "most_limiting_step": "None was confirmed. Making CCHCHCC* → CHCHCC* + C* ten times faster both ways raises the growth a few cycles later from 0.0069 to 0.013, the most of 32 tried that pile up no residue, but that gain fades. Over the last 20 of 200 more cycles the mean growth is 0.0009 with that haste, and 0.0066 without. No other step was followed so long."}}, "RPBE": {"outcomes": {"50 to 325 °C": "no growth of CoAl, with solid AlN favoured", "350 to 375 °C": "no growth of CoAl", "400 °C": "no growth of CoAl, with solid C favoured; a dose converts or removes nearly all of the main solid within reach, so the amounts may depend on that assumed depth", "425 to 650 °C": "no growth of CoAl"}, "°C": [100, 150, 200, 250, 300, 350, 400], "Co in a cycle": [0, 0, 0, 0, 0, 0, 0], "Al in a cycle": [0, 0, 0, 0, 0, 0, 0.16], "Co from the precursor alone, with no sink for its carbon": [0, 0, 0, 0, 0, 0, 0], "Co from the precursor alone, if its residues can form solids, and its carbon graphite, with no barrier": [0, 0, 0, 0, 0, 0, 0], "still_changing_in_the_last_cycle": "375 to 425 °C", "C left in broken ligands by its first dose": [0, 0, 0, 0, 0, 0, 0], "at_400_°C_where_the_cycles_give_no_growth": {"left_on_each_nm2": {"Al*": 13, "Al(N(CH3)2)*": 0.5}, "most_limiting_step": "The face is still slowly filling with C, of which the doses remove less than they bring."}}, "rev-vdW-DF2, if every adsorbate crowds every other": {"50 to 100 °C": "no growth of CoAl, with solid AlN favoured", "125 to 375 °C": "no growth of CoAl", "400 to 475 °C": "self-limited growth, off the film's composition, with solid C favoured", "500 to 525 °C": "self-limited growth, off the film's composition", "550 °C": "self-limited growth", "575 to 650 °C": "no growth of CoAl"}}, "one_simulated_cycle": {"about": "Cycle 100 of rev-vdW-DF2's simulation at 425 °C, on each nm². Only the largest amounts are given.", "doses": [{"dose": "Co(EtCp)2", "gases_given_off_less_taken_up": {"H2(g)": 1.5, "Co(EtCp)2(g)": -0.23}, "left_after_its_purge": {"Al*": 14, "CCHCHCC*": 2.7, "CCHCC*": 1.9, "AlH*": 0.9, "C2*": 0.051, "C*": 0.051}, "change_in_solids": {"Al(s)": -0.62, "Co2Al9(s)": 0.11}}, {"dose": "Al(N(CH3)2)3", "gases_given_off_less_taken_up": {"H2(g)": 2.0, "Al(N(CH3)2)3(g)": -1.2, "CH3NCH2(g)": 0.71, "HCN(g)": 0.56, "[Al(N(CH3)2)3]2(g)": -0.36}, "left_after_its_purge": {"Al*": 14, "Al(N(CH3)2)*": 4.5, "CCHCHCC*": 2.8, "CCHCC*": 1.9}, "change_in_solids": {"Al(s)": -1.7}}, {"dose": "H2", "gases_given_off_less_taken_up": {"HCN(g)": 3.1, "CH4(g)": 2.8, "C2H4(g)": 2.0, "CH3NCH2(g)": 1.3, "H2(g)": -0.87, "HN(CH3)2(g)": 0.015}, "left_after_its_purge": {"Al*": 14, "CCHCHCC*": 2.1, "CCHCC*": 1.5, "AlH*": 1.3, "C*": 0.7, "C2*": 0.26}, "change_in_solids": {"Al(s)": 3.2}}]}, "simulated_window_up_to_400_°C": {"rev-vdW-DF2": "none", "r²SCAN+rVV10": "none", "optB88-vdW": "none", "RPBE": "none", "agreement": "No functional has one.", "rev-vdW-DF2, if every adsorbate crowds every other": "none"}}